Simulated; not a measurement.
{"formula": "Ca8Rh2Cu", "space_group": "Cm", "property": "plasma frequency and Fermi velocity", "method": {"name": "r²SCAN", "program": "The DFT code and BoltzTraP2 26.3.1", "known_error": "In our tests on 28 metals, its plasma frequencies missed the measured ones by 13% in the median and were mostly too high, most of all in the magnets Fe and FeSn, at 1.7 and 2.6 times the measured."}, "notes": ["BoltzTraP2 interpolated the bands from 1412 irreducible k-points. The sums over the Fermi surface are at 300 K, without spin–orbit coupling. The plasma frequency is Drude's, unscreened. All electrons are taken to have one mean free path λ, which isn't calculated. Correlations that make electrons heavier are left out."], "structure": {"cell": {"a": 8.767, "b": 12.888, "c": 6.1, "beta": 106.85}, "sites": [["Ca", "2a", 0, 0, 0], ["Ca", "2a", 0.2595, 0, 0.594], ["Ca", "4b", 0.1251, 0.277, 0.7889], ["Ca", "4b", 0.3319, 0.3645, 0.3784], ["Ca", "4b", 0.4235, 0.1362, 0.1914], ["Rh", "4b", 0.1304, 0.1863, 0.2947], ["Cu", "2a", 0.6245, 0, 0.968]], "relaxed_in": "r²SCAN", "starting_structure": "a calculated one from the Alexandria database"}, "values": {"plasma_frequency_eV": 2.24, "rms_fermi_velocity_1e5_m_per_s": 3.23, "resistivity_times_mean_free_path_1e-16_ohm_m2": 33.8, "lowest_plasma_frequency_eV": 2.02, "highest_plasma_frequency_eV": 2.51, "resistivity_times_mean_free_path_along_best_axis_1e-16_ohm_m2": 26.8, "resistivity_times_mean_free_path_along_worst_axis_1e-16_ohm_m2": 39.9}, "ground_state": {"method": "r²SCAN", "program": "dft", "energy_above_hull_meV_per_atom": 77, "magnetic_order": "none"}, "notes_on_the_results": {"notes": ["The plasma frequency is 2.51 eV along c, 2.15 along b and 2.02 normal to the bc plane, with a root mean square of 2.24. On their own k-mesh, these sums have 0.55 states per eV and atom at the Fermi level.", "The resistivity times λ is 26.8 × 10⁻¹⁶ Ω m² at 2° from c, 37.9 along b and 39.9 at 2° from the normal to the bc plane, with a harmonic mean of 33.8."]}, "run_times": {"this_property": ["r²SCAN single point with band energies, 7 runs (11 atoms, 150 k-points): from 23 s (bands at 76 k-points) to 2.2 min (bands at 1,412 k-points) on 16 vCPUs (AMD EPYC), summing to 6.1 min.", "BoltzTraP2, band interpolation and Boltzmann transport, 4 runs (11 atoms, 5 bands): from 2 s (76 irreducible k-points) to 10 s (1,412 irreducible k-points) on 4 vCPUs (AMD EPYC), summing to 18 s.", "Together these used 99 vCPU-minutes."]}}